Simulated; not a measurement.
{"series": "On ZnF₂(110), one Zn atom takes one CH₃COO after another", "what_changes": "their number", "about": "These values are gathered from the members' own records, and the series may have further members that aren't given here. A pair of members is compared in the methods that have both. The methods disagree on it if two put it in opposite orders, each by more than any stated margin, and it's otherwise too close to tell if one is within that margin. Signs are counted likewise. A percentage is null where the mean size is within the margin. Agreement between methods doesn't show that they're right.", "quantities": [{"quantity": "the energy to take up the last ligand from its acid, in eV", "methods_and_checks": ["A model of a step in thermal atomic layer etching. Materials and reagents are varied systematically, so this pair needn't be a known or workable etch. Each value is the energy of its equation's right side less the left, so a large positive one is a very unfavourable step. What isn't in square brackets is a gas. Each gas is the one written molecule, though some would condense or form dimers, as those of Al and Ga do strongly. Plane-wave PAW DFT, with no zero-point terms. Learned potentials proposed the structures, r²SCAN+rVV10 converged them, and any other method is a single point on those. RPBE has no dispersion term, so can put a state that dispersion binds, as it does a large adsorbed molecule, far too high. This sort missed our check against the temperatures at which chlorosilanes and TiCl₄ begin to etch fluoride powders, which tests only an order. Over 17 cases, the energy of an atom's whole removal from one flat face in r²SCAN+rVV10 put 28 of 38 like pairs (74%) in the measured order, where the mark was 75% and chance gives 50%. Those cases rest on seven slabs, and no other ligand or sort of surface was tested. With two or more ligands on the atom, one search alone can miss a far lower form. "], "members": [{"member": "1", "note": "[surface] + CH₃COOH → [Zn with 1 CH₃COO] + HF.", "r²SCAN+rVV10": -0.71, "HSE06-D3(BJ)": -0.65, "rev-vdW-DF2": -0.6, "RPBE": -0.06, "ωB97M-V": -0.73}, {"member": "2", "note": "[Zn with 1 CH₃COO] + CH₃COOH → [Zn with 2 CH₃COO] + HF.", "r²SCAN+rVV10": -0.32, "HSE06-D3(BJ)": -0.2, "rev-vdW-DF2": -0.18, "RPBE": 0.62, "ωB97M-V": -0.32}], "agreement": {"margin": 0.03, "all methods but RPBE": {"on_each_member's_sign": {"agree": 2, "disagree": 0}, "on_each_pair's_order": {"agree": 1, "disagree": 0}}, "all methods": {"on_each_member's_sign": {"agree": 1, "disagree": 1}, "on_each_pair's_order": {"agree": 1, "disagree": 0}}, "HSE06-D3(BJ) against r²SCAN+rVV10": {"on_each_member's_sign": {"agree": 2, "disagree": 0}, "on_each_pair's_order": {"agree": 1, "disagree": 0}, "mean_difference": 0.09, "mean_absolute_difference_as_percent_of_the_mean_size": 17.5, "mean_absolute_difference_in_changes_between_members_as_percent_of_their_mean_size": 15.4}, "rev-vdW-DF2 against r²SCAN+rVV10": {"on_each_member's_sign": {"agree": 2, "disagree": 0}, "on_each_pair's_order": {"agree": 1, "disagree": 0}, "mean_difference": 0.125, "mean_absolute_difference_as_percent_of_the_mean_size": 24.3, "mean_absolute_difference_in_changes_between_members_as_percent_of_their_mean_size": 7.7}, "ωB97M-V against r²SCAN+rVV10": {"on_each_member's_sign": {"agree": 2, "disagree": 0}, "on_each_pair's_order": {"agree": 1, "disagree": 0}, "mean_difference": -0.01, "mean_absolute_difference_as_percent_of_the_mean_size": 1.9, "mean_absolute_difference_in_changes_between_members_as_percent_of_their_mean_size": 5.1}, "RPBE against r²SCAN+rVV10": {"on_each_member's_sign": {"agree": 1, "disagree": 1}, "on_each_pair's_order": {"agree": 1, "disagree": 0}, "mean_difference": 0.795, "mean_absolute_difference_as_percent_of_the_mean_size": 154.4, "mean_absolute_difference_in_changes_between_members_as_percent_of_their_mean_size": 74.4}}}, {"quantity": "the energy for the atom to leave with its ligands, in eV", "methods_and_checks": ["A model of a step in thermal atomic layer etching. Materials and reagents are varied systematically, so this pair needn't be a known or workable etch. Each value is the energy of its equation's right side less the left, so a large positive one is a very unfavourable step. What isn't in square brackets is a gas. Each gas is the one written molecule, though some would condense or form dimers, as those of Al and Ga do strongly. Plane-wave PAW DFT, with no zero-point terms. Learned potentials proposed the structures, r²SCAN+rVV10 converged them, and any other method is a single point on those. RPBE has no dispersion term, so can put a state that dispersion binds, as it does a large adsorbed molecule, far too high. This sort missed our check against the temperatures at which chlorosilanes and TiCl₄ begin to etch fluoride powders, which tests only an order. Over 17 cases, the energy of an atom's whole removal from one flat face in r²SCAN+rVV10 put 28 of 38 like pairs (74%) in the measured order, where the mark was 75% and chance gives 50%. Those cases rest on seven slabs, and no other ligand or sort of surface was tested. With two or more ligands on the atom, one search alone can miss a far lower form. "], "members": [{"member": "1", "note": "[Zn with 1 CH₃COO] → [vacancy] + ZnF(CH₃COO). In r²SCAN+rVV10 the vacancy can heal by 0.7 eV.", "r²SCAN+rVV10": 4.53, "HSE06-D3(BJ)": 4.02, "rev-vdW-DF2": 3.57, "RPBE": 1.84, "ωB97M-V": 4.36}, {"member": "2", "note": "[Zn with 2 CH₃COO] → [vacancy] + Zn(CH₃COO)₂. In r²SCAN+rVV10 the vacancy can heal by 0.7 eV.", "r²SCAN+rVV10": 4.5, "HSE06-D3(BJ)": 3.88, "rev-vdW-DF2": 3.49, "RPBE": 1.07, "ωB97M-V": 4.36}], "agreement": {"margin": 0.03, "all methods but RPBE": {"on_each_member's_sign": {"agree": 2, "disagree": 0}, "on_each_pair's_order": {"agree": 0, "disagree": 0, "too_close_to_tell": 1}}, "all methods": {"on_each_member's_sign": {"agree": 2, "disagree": 0}, "on_each_pair's_order": {"agree": 0, "disagree": 0, "too_close_to_tell": 1}}, "HSE06-D3(BJ) against r²SCAN+rVV10": {"on_each_member's_sign": {"agree": 2, "disagree": 0}, "on_each_pair's_order": {"agree": 0, "disagree": 0, "too_close_to_tell": 1}, "mean_difference": -0.565, "mean_absolute_difference_as_percent_of_the_mean_size": 12.5, "mean_absolute_difference_in_changes_between_members_as_percent_of_their_mean_size": 366.7}, "rev-vdW-DF2 against r²SCAN+rVV10": {"on_each_member's_sign": {"agree": 2, "disagree": 0}, "on_each_pair's_order": {"agree": 0, "disagree": 0, "too_close_to_tell": 1}, "mean_difference": -0.985, "mean_absolute_difference_as_percent_of_the_mean_size": 21.8, "mean_absolute_difference_in_changes_between_members_as_percent_of_their_mean_size": 166.7}, "ωB97M-V against r²SCAN+rVV10": {"on_each_member's_sign": {"agree": 2, "disagree": 0}, "on_each_pair's_order": {"agree": 0, "disagree": 0, "too_close_to_tell": 1}, "mean_difference": -0.155, "mean_absolute_difference_as_percent_of_the_mean_size": 3.4, "mean_absolute_difference_in_changes_between_members_as_percent_of_their_mean_size": 100.0}, "RPBE against r²SCAN+rVV10": {"on_each_member's_sign": {"agree": 2, "disagree": 0}, "on_each_pair's_order": {"agree": 0, "disagree": 0, "too_close_to_tell": 1}, "mean_difference": -3.06, "mean_absolute_difference_as_percent_of_the_mean_size": 67.8, "mean_absolute_difference_in_changes_between_members_as_percent_of_their_mean_size": 2466.7}}}, {"quantity": "the energy of the whole removal from this site, in eV", "methods_and_checks": ["A model of a step in thermal atomic layer etching. Materials and reagents are varied systematically, so this pair needn't be a known or workable etch. Each value is the energy of its equation's right side less the left, so a large positive one is a very unfavourable step. What isn't in square brackets is a gas. Each gas is the one written molecule, though some would condense or form dimers, as those of Al and Ga do strongly. Plane-wave PAW DFT, with no zero-point terms. Learned potentials proposed the structures, r²SCAN+rVV10 converged them, and any other method is a single point on those. RPBE has no dispersion term, so can put a state that dispersion binds, as it does a large adsorbed molecule, far too high. This sort missed our check against the temperatures at which chlorosilanes and TiCl₄ begin to etch fluoride powders, which tests only an order. Over 17 cases, the energy of an atom's whole removal from one flat face in r²SCAN+rVV10 put 28 of 38 like pairs (74%) in the measured order, where the mark was 75% and chance gives 50%. Those cases rest on seven slabs, and no other ligand or sort of surface was tested. With two or more ligands on the atom, one search alone can miss a far lower form. "], "members": [{"member": "1", "note": "[surface] + CH₃COOH → [vacancy] + ZnF(CH₃COO) + HF. In r²SCAN+rVV10 the vacancy can heal by 0.7 eV.", "r²SCAN+rVV10": 3.81, "HSE06-D3(BJ)": 3.37, "rev-vdW-DF2": 2.96, "RPBE": 1.78, "ωB97M-V": 3.63}, {"member": "2", "note": "[surface] + 2 CH₃COOH → [vacancy] + Zn(CH₃COO)₂ + 2 HF. In r²SCAN+rVV10 the vacancy can heal by 0.7 eV.", "r²SCAN+rVV10": 3.47, "HSE06-D3(BJ)": 3.03, "rev-vdW-DF2": 2.71, "RPBE": 1.63, "ωB97M-V": 3.3}], "agreement": {"margin": 0.03, "all methods but RPBE": {"on_each_member's_sign": {"agree": 2, "disagree": 0}, "on_each_pair's_order": {"agree": 1, "disagree": 0}}, "all methods": {"on_each_member's_sign": {"agree": 2, "disagree": 0}, "on_each_pair's_order": {"agree": 1, "disagree": 0}}, "HSE06-D3(BJ) against r²SCAN+rVV10": {"on_each_member's_sign": {"agree": 2, "disagree": 0}, "on_each_pair's_order": {"agree": 1, "disagree": 0}, "mean_difference": -0.44, "mean_absolute_difference_as_percent_of_the_mean_size": 12.1, "mean_absolute_difference_in_changes_between_members_as_percent_of_their_mean_size": 0.0}, "rev-vdW-DF2 against r²SCAN+rVV10": {"on_each_member's_sign": {"agree": 2, "disagree": 0}, "on_each_pair's_order": {"agree": 1, "disagree": 0}, "mean_difference": -0.805, "mean_absolute_difference_as_percent_of_the_mean_size": 22.1, "mean_absolute_difference_in_changes_between_members_as_percent_of_their_mean_size": 26.5}, "ωB97M-V against r²SCAN+rVV10": {"on_each_member's_sign": {"agree": 2, "disagree": 0}, "on_each_pair's_order": {"agree": 1, "disagree": 0}, "mean_difference": -0.175, "mean_absolute_difference_as_percent_of_the_mean_size": 4.8, "mean_absolute_difference_in_changes_between_members_as_percent_of_their_mean_size": 2.9}, "RPBE against r²SCAN+rVV10": {"on_each_member's_sign": {"agree": 2, "disagree": 0}, "on_each_pair's_order": {"agree": 1, "disagree": 0}, "mean_difference": -1.94, "mean_absolute_difference_as_percent_of_the_mean_size": 53.2, "mean_absolute_difference_in_changes_between_members_as_percent_of_their_mean_size": 55.9}}}, {"quantity": "the energy of the whole removal from the bulk crystal, in eV", "methods_and_checks": ["A model of a step in thermal atomic layer etching. Materials and reagents are varied systematically, so this pair needn't be a known or workable etch. Each value is the energy of its equation's right side less the left, so a large positive one is a very unfavourable step. What isn't in square brackets is a gas. Each gas is the one written molecule, though some would condense or form dimers, as those of Al and Ga do strongly. Plane-wave PAW DFT, with no zero-point terms. Learned potentials proposed the structures, r²SCAN+rVV10 converged them, and any other method is a single point on those. RPBE has no dispersion term, so can put a state that dispersion binds, as it does a large adsorbed molecule, far too high. This sort missed our check against the temperatures at which chlorosilanes and TiCl₄ begin to etch fluoride powders, which tests only an order. Over 17 cases, the energy of an atom's whole removal from one flat face in r²SCAN+rVV10 put 28 of 38 like pairs (74%) in the measured order, where the mark was 75% and chance gives 50%. Those cases rest on seven slabs, and no other ligand or sort of surface was tested. With two or more ligands on the atom, one search alone can miss a far lower form. "], "members": [{"member": "1", "note": "[Zn's share of the crystal] + CH₃COOH → ZnF(CH₃COO) + HF.", "r²SCAN+rVV10": 2.64, "HSE06-D3(BJ)": 2.36, "rev-vdW-DF2": 2.04, "RPBE": 1.22, "ωB97M-V": 2.5}, {"member": "2", "note": "[Zn's share of the crystal] + 2 CH₃COOH → Zn(CH₃COO)₂ + 2 HF.", "r²SCAN+rVV10": 2.29, "HSE06-D3(BJ)": 2.02, "rev-vdW-DF2": 1.79, "RPBE": 1.08, "ωB97M-V": 2.17}], "agreement": {"margin": 0.03, "all methods but RPBE": {"on_each_member's_sign": {"agree": 2, "disagree": 0}, "on_each_pair's_order": {"agree": 1, "disagree": 0}}, "all methods": {"on_each_member's_sign": {"agree": 2, "disagree": 0}, "on_each_pair's_order": {"agree": 1, "disagree": 0}}, "HSE06-D3(BJ) against r²SCAN+rVV10": {"on_each_member's_sign": {"agree": 2, "disagree": 0}, "on_each_pair's_order": {"agree": 1, "disagree": 0}, "mean_difference": -0.275, "mean_absolute_difference_as_percent_of_the_mean_size": 11.2, "mean_absolute_difference_in_changes_between_members_as_percent_of_their_mean_size": 2.9}, "rev-vdW-DF2 against r²SCAN+rVV10": {"on_each_member's_sign": {"agree": 2, "disagree": 0}, "on_each_pair's_order": {"agree": 1, "disagree": 0}, "mean_difference": -0.55, "mean_absolute_difference_as_percent_of_the_mean_size": 22.3, "mean_absolute_difference_in_changes_between_members_as_percent_of_their_mean_size": 28.6}, "ωB97M-V against r²SCAN+rVV10": {"on_each_member's_sign": {"agree": 2, "disagree": 0}, "on_each_pair's_order": {"agree": 1, "disagree": 0}, "mean_difference": -0.13, "mean_absolute_difference_as_percent_of_the_mean_size": 5.3, "mean_absolute_difference_in_changes_between_members_as_percent_of_their_mean_size": 5.7}, "RPBE against r²SCAN+rVV10": {"on_each_member's_sign": {"agree": 2, "disagree": 0}, "on_each_pair's_order": {"agree": 1, "disagree": 0}, "mean_difference": -1.31, "mean_absolute_difference_as_percent_of_the_mean_size": 53.3, "mean_absolute_difference_in_changes_between_members_as_percent_of_their_mean_size": 60.0}}}]}